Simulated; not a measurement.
{"title": "Selective deposition: Hf(NMe₂)₄ [tetrakis(dimethylamido)hafnium] on a layer of the inhibitor hexyne [3-hexyne] on bare W(110)", "layer": {"each_molecule_binds_by": "hexyne → C₆H₉* + ½ H₂", "molecules_in_the_full_cell": 5, "molecules_per_nm2": 3.4, "note": "The layer is taken as given here, whether or not it would form and last at a process's temperature."}, "notation": "A star marks what is bound to the surface, and an inhibitor's group is written as its formula in square brackets.", "series": [{"series": "Selective deposition: Hf(NMe₂)₄ [tetrakis(dimethylamido)hafnium] on a layer of hexyne [3-hexyne] on each surface", "what_changes": "the surface"}, {"series": "Selective deposition: each precursor on a layer of hexyne [3-hexyne] on bare W(110)", "what_changes": "the precursor"}, {"series": "Selective deposition: Hf(NMe₂)₄ [tetrakis(dimethylamido)hafnium] on a layer of each inhibitor on bare W(110)", "what_changes": "the inhibitor"}], "method": {"slab": "The slab was cut from the bulk crystal, with 4 atomic layers. The lowest 2 are held at the bulk's places. Its pattern was then repeated in a wider cell. Learned potentials proposed the layer's packing. For this record DFT relaxed all but the 42 held atoms of the slab's 159 (W₈₄C₃₀H₄₅), in a periodic cell of 12.94 by 12.94 Å at 118° (1.48 nm²) that is 32.5 Å high. Those atoms and that height are the full layer's.", "dft": "Plane-wave PAW DFT, with a cutoff of 510 eV (around which the plane waves fade out), a 2×2 mesh of k-points shifted from Γ by 0.5 and 0.5 of a step, Gaussian smearing of 0.2 eV and a dipole correction. Each gas is one molecule in a box, at the same cutoff. Structures were converged on r²SCAN+rVV10's own forces, to 0.05 eV/Å, or at worst 0.1, unless a doubt says otherwise, by our optimiser, in which a learned potential only chooses the next point. Each energy is then a single point with a search for lower electronic states, magnetic ones included. The values in optB88-vdW and rev-vdW-DF2 are such single points on r²SCAN+rVV10's structures, and not those methods' own minima or saddles.", "search": "The structures were proposed by the potential PET-MAD (PET-MAD-S 1.6, learned from r²SCAN without spin), with D3(BJ) added. For binding, the whole precursor was dropped on the layer from up to 30 starts, and the lowest were briefly annealed with the layer. A reaction's own start counts as bound too, unless the potential's way in to it has a hump that would hinder it. A lower start behind such a hump is noted, or listed as a reaction if it binds by over 1.8 eV. Each search's energies count from the lowest, in DFT, of a few forms of the layer alone, among them any lower one that it had itself made. These reactions were searched, unless a note says otherwise: the sort that is fastest on the clean face and up to two others, at the roomiest places that the layer leaves, and the likeliest of a few sorts of attack on the inhibitor. For each, the precursor was lowered into the layer from up to 30 starts, held with its bonds half made, and annealed. The lowest structures were climbed to saddles, or scanned along those bonds. Where the top was low, the precursor was also drawn back out by stages, to look for a higher point on its way in. DFT then converged the best path's top and its products, but didn't follow the path between them. A saddle has a negative curvature in DFT along the reacting bonds, and may have soft unstable motions besides. Where none was reached, the top is a structure that springs held, without the springs' energy, which can lie above or below the true saddle. Where the way in has a top too, the values are for the one whose free energy at 500 K is estimated to be higher, and each rate takes whichever is higher by its own method and temperature. A second learned potential also annealed some of the best structures, and its structure is used where DFT found that clearly lower. A lower pose or path, or another reaction altogether, may exist.", "states": "All of these are r²SCAN+rVV10's, unless a key names another method. An atom's number is its place in the cell, and a bonded neighbour is any atom within about 1.3 times the sum of the covalent radii, which at a saddle can be a mere contact. Energies count from the surface before the step, with any arriving gas far away. Atoms' moments are Hirshfeld's. The dipole is the whole cell's, and is positive where its positive end is on top. The room above a site is the mean distance to the inhibitors' nearest heavy atom from points 1.5, 3 and 4.5 Å above it, each counted up to 6 Å. Positions are those of the precursor and the atoms that hold it, with the vacuum along +z.", "rates": "Rates are by transition-state theory, from each named method's energies on r²SCAN+rVV10's structures, with a value for each temperature. The spread is the range of the methods' logarithms. rev-vdW-DF2 and optB88-vdW are close kin, so their agreement shows little. Gases are ideal, with their translation, rigid rotation, symmetry number and spin. Estimated vibrations come from a rule of ours, which turns a gas's rigid motions into soft vibrations and is fitted to calculated ones, so their prefactors are only typical ones. On 919 calculated states, most of them outside that fit, it misses the free energy's thermal part by 12% on average (about 13-fold in a rate at 280 °C), and by far more with bulky ligands, so it's shifted to match a like calculated state where there is one. For a bulky precursor that is bonded or reacting on an insulator's layer, that shift instead comes from fits of ours to how tightly its structure is held, made on about 4,000 calculated states. With each face left out in turn, they miss those states' thermal part by 5% on average (about threefold in a rate at 250 °C). They're less sure in the most crowded states, and at a top that is no saddle. On a conductor's layer the same fits are used, and are less sure, since they were made on insulators. They're corrected there by half of their mean miss on the clean face, for that precursor or else for others. Every site is taken to cover 0.2 nm², to match the calculated one, to ignore its neighbours and to trap each molecule that strikes it while it's empty. Desorption follows from that by detailed balance. “At once” marks a constant over kT/h, about 10¹³ s⁻¹, where this theory fails and no spread is given. A reaction's rate is how fast an unreacted site is converted for good, if that were its only reaction. A product can fall back until its by-product leaves, or until a further step uses it up, which is assumed to take a second. Only the time that a site spends unreacted is counted, so a rate can exceed that step's. An H atom that splits off an arriving molecule on a metal is assumed not to return. The rate includes the wait for a molecule, so it can't exceed the collisions, and methods that all reach that limit may still differ on the barrier. Tunnelling, other conformers and a weakly bound molecule's free gliding are left out, so the spread isn't the whole error. These are single steps on an ideal face, and not rates of growth."}, "known_errors": ["This method's transition states missed our check against measurements: r²SCAN+rVV10 put 18 of 19, mostly of small molecules on silicon and metals, lower against the gas than experiments do, and was off by 0.38 eV on average (76% of their mean size, or 3.7 decades in a rate at 250 °C), and rev-vdW-DF2 by 0.30 eV (59%). A second check judged r²SCAN+rVV10's mean errors by pass marks that we fixed beforehand. Its measurements are mostly of small molecules, and its desorptions mostly of weakly bound ones, near 200 K. The 55 free-energy barriers to desorption from metals were 22% off, mostly too high, which passes, but is no better than guessing one value for all (rev-vdW-DF2 was 30% off, mostly too low, and misses). Without Au and Ag r²SCAN+rVV10's error is 32%, which would miss. The 31 on bare oxides and graphite were 18% off, which passes (rev-vdW-DF2 was 29% off, and misses). The 20 prefactors of desorption were 1.5 decades off, mostly too high, which only just passes, but is no better than guessing one value for all. The 16 free-energy barriers to a first reaction on metals were 26% off, mostly too low, which misses (rev-vdW-DF2 was 26% off, mostly too low, and misses). The 14 free-energy barriers to a layer's decomposition on metals were 51% off, mostly too high, which misses, and is no better than guessing one value for all (rev-vdW-DF2 was 50% off, and misses). The worst was four times too high, in a perfect layer that left its fragments no free site, and 3 more layers gave no value. The 10 chances that a precursor reacts at a collision were 4.2 decades off, too high in 8, which misses, and is no better than guessing one value for all (rev-vdW-DF2 was 4.0 decades off, too high in 8, and misses). About half of those references are our estimates from the dose that saturates a face, whereas the calculation is for its best site. The 12 chances that H₂ or CH₄ reacts at a collision with a metal were 1.6 decades off, too high in 12, which passes (rev-vdW-DF2 was 1.0 decades off, too high in 10, and passes). The 43 full layers' densities were 27% off, which misses. On metals the outcome was right for 42 of 43 molecules that react on heating, and 18 of 27 that leave whole, which misses. Another 5 of its slowest cases hadn't ended. No rate was checked for a precursor of Mo, Ru or Hf, on a native oxide, or for any precursor on a layer.", "The layer is one packing in a small periodic cell, on an ideal slab, and a missing molecule repeats in every cell. A real layer has a range of gaps, and boundaries and dirt, and can spread aside to make room. A co-reactant can also change it, as by hydrolysing a silane's remaining ligands. So these numbers don't say whether a real film grows. No barrier in a layer has been checked against a measurement.", "Forty cases on layers were searched again, from another seed and with twice the effort. In r²SCAN+rVV10, 76 bound states moved by 0.06 eV on average (5% of the binding), and three were lower by 0.2 to 0.9 eV. 126 reactions' tops moved by 0.15 eV (13% of their mean distance from the gas's level): 12 were lower by 0.2 to 1.3 eV, and 14 higher by 0.2 to 1.0. So the fastest rate at 250 °C moved over a hundredfold on 17 of 75 faces. Both searches share their potentials and their rules for sites, and can miss the same path.", "Outside the rates, energies are electronic ones, extrapolated to no smearing, with no zero-point, thermal or entropy terms and no spin–orbit coupling. They hold for this slab and coverage, and the slab's size wasn't varied for this case.", "These are calculated steps on ideal slabs, and no forecast of whether or where a film grows, even where the methods agree. A rule that we built on such steps called 22 of 50 published cases of selective deposition rightly (44%), where always saying “no selectivity” gets 25."], "on_the_full_layer": {"the_layer_alone": {"room_above_the_roomiest_site_Å": 2.6, "work_function_eV": 3.53, "dipole_e_Å": 1.24}, "binding": {"value": {"quantity": "adsorption energy of the whole precursor, which is negative where it binds", "eV": {"r²SCAN+rVV10": -0.74, "optB88-vdW": -0.92, "rev-vdW-DF2": -0.62}, "agreement": "The slab's 3 methods with dispersion agree on the sign, and span 0.30 eV, or 41% of r²SCAN+rVV10's value."}, "held_by": "no bond or hydrogen bond, going by distances", "shortest_distances_Å": {"its H to an inhibitor's H": 2.26}, "height_of_its_Hf_above_the_undisturbed_layer's_highest_heavy_atom_Å": 3.5, "bader_charge_of_the_bound_molecule_e": 0.02}, "reactions": [{"sort": "scission of one of its C–H bonds", "equation": "Hf(NMe₂)₄ → C₈H₂₃HfN₄* + H*, by C–H scission", "outcome": "DFT converged a saddle. On the way in between the inhibitors, the potential found no hump that lay above both its own top of the reaction and a level 1.1 eV under the gas.", "doubts": ["Some of these results are doubtful; see the notes after them."], "values": [{"quantity": "energy of the saddle, from the layer and the gas apart", "eV": {"r²SCAN+rVV10": 1.05, "optB88-vdW": 0.89, "rev-vdW-DF2": 1.19}, "agreement": "The slab's 3 methods with dispersion agree on the sign, and span 0.30 eV, or 29% of r²SCAN+rVV10's value."}, {"quantity": "barrier, from the bound precursor to the saddle", "eV": {"r²SCAN+rVV10": 1.79, "optB88-vdW": 1.8, "rev-vdW-DF2": 1.81}, "agreement": "The slab's 3 methods with dispersion span 0.02 eV, or 1% of r²SCAN+rVV10's value."}, {"quantity": "that top less the same reaction's on the clean face, each from its own reactants apart, in its own cell and at its own best site, which needn't be the same one", "eV": {"r²SCAN+rVV10": 4.67, "optB88-vdW": 3.81, "rev-vdW-DF2": 4.23}, "agreement": "The slab's 3 methods with dispersion agree on the sign, and span 0.86 eV, or 18% of r²SCAN+rVV10's value."}, {"quantity": "reaction energy with all the products on the surface, from the layer and the gas apart", "eV": {"r²SCAN+rVV10": 0.12, "optB88-vdW": 0.02, "rev-vdW-DF2": 0.27}, "agreement": "The slab's 3 methods with dispersion agree on the sign, and span 0.25 eV, or 208% of r²SCAN+rVV10's value."}], "states": [{"state": "the reaction's top", "energy_eV": 1.05, "lengths_Å": {"C161–H164": 1.83, "H164–W77": 1.94, "C161–W77": 3.63}, "height_of_its_Hf_above_the_undisturbed_layer's_highest_heavy_atom_Å": 2.4, "bonded_neighbours_Å": {"W77": "H164 1.94, 10 W at 2.69 to 3.19", "C161": "H166 1.08, H165 1.08, N162 1.33", "H164": "W77 1.94"}, "bader_charges_e": {"W77": 0.12, "C161": 0.58, "H164": -0.31}, "work_function_eV": 2.42, "dipole_e_Å": 2.15}, {"state": "the products on the surface", "energy_eV": 0.12, "lengths_Å": {"C161–H164": 5.49, "H164–W77": 1.88, "C161–W77": 6.29}, "height_of_its_Hf_above_the_undisturbed_layer's_highest_heavy_atom_Å": 3.5, "bonded_neighbours_Å": {"W77": "H164 1.88, 10 W at 2.66 to 3.16", "C161": "H166 1.08, H165 1.09, N162 1.35", "H164": "W77 1.88, W73 2.00, W76 2.10"}, "bader_charges_e": {"W77": 0.09, "C161": 0.43, "H164": -0.48}, "moments_muB": {"cell": 0.84, "W77": 0.0, "C161": 0.45, "H164": 0.0}, "work_function_eV": 2.88, "dipole_e_Å": 1.78}], "positions_Å": {"the reaction's top": "W77 10.03 4.37 12.76; Hf160 10.11 3.11 19.24; C161 10.53 4.41 16.36; N162 9.86 4.41 17.51; C163 9.27 5.68 17.96; H164 9.82 4.16 14.68; H165 10.87 5.32 15.90; H166 11.08 3.51 16.12; H167 8.47 5.49 18.68; H168 8.85 6.25 17.13; H169 10.01 6.31 18.46; C170 13.01 2.16 20.12; N171 11.81 2.05 19.32; C172 11.87 0.95 18.38; H173 13.18 1.24 20.70; H174 13.90 2.30 19.48; H175 12.94 3.00 20.81; H176 12.03 -0.01 18.90; H177 12.68 1.07 17.65; H178 10.94 0.86 17.82; C179 11.35 5.33 20.67; N180 10.23 4.42 20.77; C181 9.39 4.67 21.91; H182 12.03 5.24 21.53; H183 11.02 6.38 20.62; H184 11.94 5.14 19.76; H185 8.57 3.95 21.95; H186 9.95 4.60 22.85; H187 8.95 5.68 21.87; C188 8.45 0.48 19.77; N189 8.54 1.91 19.62; C190 7.24 2.55 19.58; H191 7.94 0.21 20.71; H192 7.87 0.03 18.94; H193 9.44 0.02 19.78; H194 6.62 2.17 18.75; H195 6.68 2.38 20.52; H196 7.33 3.63 19.44"}, "notes_on_the_results": {"doubts": ["Its saddle wasn't followed down to the reactants and the products.", "Its product has a HfC₈H₂₃N₄ with no bond to the face or the layer. Whether that would stay wasn't calculated."]}}, {"sort": "scission of its Hf–NMe₂ bond", "equation": "Hf(NMe₂)₄ → Hf(NMe₂)₃* + NMe₂*"}], "not_searched": ["No attack on the inhibitor was searched, since none of the usual sorts suits it and this precursor."], "rates": {"celsius": [150, 250, 350], "gas_pressure_Pa": 10, "log10_collisions_with_a_site_per_second": [4.1, 4.1, 4.0], "the_whole_molecule": {"vibrations": "estimated", "entropy_of_adsorption_J_per_mol_K_at_250_C_and_1_bar": -215, "desorption": {"log10_rate_constant_per_second": {"r²SCAN+rVV10": [11.6, "at once", "at once"], "rev-vdW-DF2": ["at once", "at once", "at once"], "optB88-vdW": [9.5, 11.4, 12.6]}}, "log10_share_of_sites_taken_if_it_did_not_react": {"r²SCAN+rVV10": [-7.5, -9.0, -10.0], "rev-vdW-DF2": [-8.8, -10.1, -10.9], "optB88-vdW": [-5.4, -7.3, -8.5], "spread": [3.4, 2.8, 2.4]}}, "reactions": [{"equation": "Hf(NMe₂)₄ → C₈H₂₃HfN₄* + H*, by C–H scission", "note": "By r²SCAN+rVV10 at 250 °C its H could return within a second, so its rate holds only if that H is carried off.", "vibrations": "estimated", "over_its_transition_state_from_the_bound_molecule": {"log10_prefactor_per_second_at_250_C": 11.0, "arrhenius_activation_energy_eV_at_250_C": {"r²SCAN+rVV10": 1.59, "rev-vdW-DF2": 1.62, "optB88-vdW": 1.61}, "log10_rate_constant_per_second": {"r²SCAN+rVV10": [-8.0, -4.3, -1.9], "rev-vdW-DF2": [-8.2, -4.6, -2.1], "optB88-vdW": [-8.1, -4.5, -2.0], "spread": [0.2, 0.3, 0.2]}}, "log10_reverse_rate_constant_per_second": {"r²SCAN+rVV10": [-0.7, 1.4, 2.9], "rev-vdW-DF2": [-0.5, 1.7, 3.1], "optB88-vdW": [0.1, 2.1, 3.5], "spread": [0.8, 0.7, 0.6]}, "log10_chance_that_a_colliding_molecule_reacts_before_it_leaves": {"r²SCAN+rVV10": [-19.6, -17.4, -15.9], "rev-vdW-DF2": [-21.2, -18.7, -17.0], "optB88-vdW": [-17.6, -15.8, -14.6], "spread": [3.6, 2.9, 2.4]}, "log10_rate_per_site_per_second_if_it_were_the_only_reaction": {"r²SCAN+rVV10": [-15.5, -13.3, -11.9], "rev-vdW-DF2": [-17.1, -14.6, -13.0], "optB88-vdW": [-13.5, -11.8, -10.5], "spread": [3.6, 2.8, 2.5]}}, {"equation": "Hf(NMe₂)₄ → Hf(NMe₂)₃* + NMe₂*"}]}}, "on_the_layer_with_one_molecule_missing": {"the_layer_alone": {"room_above_the_roomiest_site_Å": 3.5, "work_function_eV": 3.66, "dipole_e_Å": 1.14}, "binding": {"value": {"quantity": "adsorption energy of the whole precursor, which is negative where it binds", "eV": {"r²SCAN+rVV10": -0.89, "optB88-vdW": -1.06, "rev-vdW-DF2": -0.73}, "agreement": "The slab's 3 methods with dispersion agree on the sign, and span 0.33 eV, or 37% of r²SCAN+rVV10's value."}, "held_by": "no bond or hydrogen bond, going by distances", "shortest_distances_Å": {"its H to the face's W": 3.13}, "height_of_its_Hf_above_the_undisturbed_layer's_highest_heavy_atom_Å": 2.3, "bader_charge_of_the_bound_molecule_e": 0.0}, "reactions": [{"sort": "scission of one of its C–H bonds", "equation": "Hf(NMe₂)₄ → C₈H₂₃HfN₄* + H*, by C–H scission", "outcome": "DFT converged a saddle, which in the learned potential leads from the whole precursor to the products. On the way in between the inhibitors, the potential found no hump that lay above both its own top of the reaction and a level 1.1 eV under the gas.", "values": [{"quantity": "energy of the saddle, from the layer and the gas apart", "eV": {"r²SCAN+rVV10": -0.18, "optB88-vdW": -0.14, "rev-vdW-DF2": 0.07}, "agreement": "The slab's 3 methods with dispersion disagree on the sign, and span 0.25 eV, or 139% of r²SCAN+rVV10's value."}, {"quantity": "barrier, from the bound precursor to the saddle", "eV": {"r²SCAN+rVV10": 0.71, "optB88-vdW": 0.92, "rev-vdW-DF2": 0.8}, "agreement": "The slab's 3 methods with dispersion span 0.21 eV, or 30% of r²SCAN+rVV10's value."}, {"quantity": "that top less the same reaction's on the clean face, each from its own reactants apart, in its own cell and at its own best site, which needn't be the same one", "eV": {"r²SCAN+rVV10": 3.44, "optB88-vdW": 2.78, "rev-vdW-DF2": 3.11}, "agreement": "The slab's 3 methods with dispersion agree on the sign, and span 0.66 eV, or 19% of r²SCAN+rVV10's value."}, {"quantity": "reaction energy with all the products on the surface, from the layer and the gas apart", "eV": {"r²SCAN+rVV10": -0.93, "optB88-vdW": -0.66, "rev-vdW-DF2": -0.52}, "agreement": "The slab's 3 methods with dispersion agree on the sign, and span 0.41 eV, or 44% of r²SCAN+rVV10's value."}], "states": [{"state": "the reaction's top", "energy_eV": -0.18, "lengths_Å": {"C175–H181": 1.57, "H181–W78": 1.94, "C175–W78": 2.55}, "height_of_its_Hf_above_the_undisturbed_layer's_highest_heavy_atom_Å": 1.3, "bonded_neighbours_Å": {"W78": "H181 1.94, H180 2.14, C175 2.55, 10 W at 2.72 to 3.18", "C175": "H179 1.09, H180 1.14, N174 1.36, W78 2.55", "H181": "W78 1.94, W83 2.01"}, "bader_charges_e": {"W78": 0.17, "C175": 0.36, "H181": -0.28}, "work_function_eV": 2.96, "dipole_e_Å": 1.71}, {"state": "the products on the surface", "energy_eV": -0.93, "lengths_Å": {"C175–H181": 3.36, "H181–W78": 2.0, "C175–W78": 2.4}, "height_of_its_Hf_above_the_undisturbed_layer's_highest_heavy_atom_Å": 1.0, "bonded_neighbours_Å": {"W78": "H179 1.89, H181 2.00, C175 2.40, 10 W at 2.66 to 3.19", "C175": "H180 1.15, H179 1.20, N174 1.44, W78 2.40, W82 2.42, W77 2.48", "H181": "W83 1.92, W78 2.00, W79 2.02"}, "bader_charges_e": {"W78": 0.28, "C175": -0.09, "H181": -0.49}, "work_function_eV": 3.18, "dipole_e_Å": 1.53}]}, {"sort": "scission of its Hf–NMe₂ bond", "equation": "Hf(NMe₂)₄ → Hf(NMe₂)₃* + NMe₂*"}], "not_searched": ["No attack on the inhibitor was searched, since none of the usual sorts suits it and this precursor."], "rates": {"celsius": [150, 250, 350], "gas_pressure_Pa": 10, "log10_collisions_with_a_site_per_second": [4.1, 4.1, 4.0], "the_whole_molecule": {"vibrations": "estimated", "entropy_of_adsorption_J_per_mol_K_at_250_C_and_1_bar": -215, "desorption": {"log10_prefactor_per_second_at_250_C": 19.1, "arrhenius_activation_energy_eV_at_250_C": {"r²SCAN+rVV10": 0.77, "optB88-vdW": 0.95}, "log10_rate_constant_per_second": {"r²SCAN+rVV10": [9.9, 11.6, 12.8], "rev-vdW-DF2": [11.8, "at once", "at once"], "optB88-vdW": [7.8, 10.0, 11.4], "spread": [4.0, null, null]}}, "log10_share_of_sites_taken_if_it_did_not_react": {"r²SCAN+rVV10": [-5.7, -7.6, -8.8], "rev-vdW-DF2": [-7.6, -9.1, -10.1], "optB88-vdW": [-3.7, -5.9, -7.4], "spread": [3.9, 3.2, 2.7]}}, "reactions": [{"equation": "Hf(NMe₂)₄ → C₈H₂₃HfN₄* + H*, by C–H scission", "note": "By r²SCAN+rVV10 at 150 °C its H could return within a second, so its rate holds only if that H is carried off.", "vibrations": "estimated", "over_its_transition_state_from_the_bound_molecule": {"log10_prefactor_per_second_at_250_C": 11.3, "arrhenius_activation_energy_eV_at_250_C": {"r²SCAN+rVV10": 0.52, "rev-vdW-DF2": 0.61, "optB88-vdW": 0.72}, "log10_rate_constant_per_second": {"r²SCAN+rVV10": [5.1, 6.3, 7.1], "rev-vdW-DF2": [4.0, 5.4, 6.3], "optB88-vdW": [2.7, 4.3, 5.4], "spread": [2.4, 2.0, 1.7]}}, "log10_reverse_rate_constant_per_second": {"r²SCAN+rVV10": [4.3, 6.1, 7.3], "rev-vdW-DF2": [6.2, 7.6, 8.6], "optB88-vdW": [7.1, 8.4, 9.2], "spread": [2.8, 2.3, 1.9]}, "log10_chance_that_a_colliding_molecule_reacts_before_it_leaves": {"r²SCAN+rVV10": [-4.7, -5.4, -5.7], "rev-vdW-DF2": [-7.7, -7.8, -7.8], "optB88-vdW": [-5.1, -5.7, -6.0], "spread": [3.0, 2.4, 2.1]}, "log10_rate_per_site_per_second_if_it_were_the_only_reaction": {"r²SCAN+rVV10": [-0.6, -1.3, -1.7], "rev-vdW-DF2": [-3.6, -3.7, -3.7], "optB88-vdW": [-1.0, -1.6, -1.9], "spread": [3.0, 2.4, 2.0]}}, {"equation": "Hf(NMe₂)₄ → Hf(NMe₂)₃* + NMe₂*"}]}}, "run_times": ["annealing of the layer with the learned potential PET-MAD and D3(BJ), 2 runs (144 to 159 atoms): 554 to 580 s each on 16 vCPUs (AMD EPYC).", "search for the precursor's poses on the layer with the learned potential PET-MAD and D3(BJ), 2 runs (181 to 196 atoms): 997 to 1,403 s each on 16 vCPUs (AMD EPYC).", "search for the precursor's reaction in the layer with the learned potential PET-MAD and D3(BJ), 4 runs (181 to 196 atoms): 2,997 to 5,651 s each on 16 vCPUs (AMD EPYC, Intel Xeon).", "r²SCAN+rVV10 relaxation of a molecule in the DFT code, with the learned potential PET-MAD choosing the steps (37 atoms): 169 s on 16 vCPUs (AMD EPYC).", "r²SCAN+rVV10 single point of a molecule in the DFT code, with a search for lower electronic states (37 atoms): 47 s on 16 vCPUs (AMD EPYC).", "r²SCAN+rVV10 relaxation, with the learned potential PET-MAD choosing the steps, 15 runs (144 to 196 atoms): 75 to 421 s each on 16 vCPUs (AMD EPYC).", "anneals by molecular dynamics, and relaxations with a learned potential, and not DFT, 8 runs (181 to 196 atoms): 54 to 209 s each on one shared H100.", "r²SCAN+rVV10 single point, with a search for lower electronic states, 11 runs (144 to 196 atoms): 1,058 to 2,309 s each on 16 vCPUs (AMD EPYC).", "r²SCAN+rVV10 search for a saddle in the DFT code, with the learned potential PET-MAD choosing the steps, 5 runs (181 to 196 atoms): 689 to 951 s each on 16 vCPUs (AMD EPYC).", "r²SCAN+rVV10 relaxation, with the learned potential PET-MAD choosing the steps (196 atoms): 604 s on 32 vCPUs (AMD EPYC).", "r²SCAN+rVV10 single point, with a search for lower electronic states (196 atoms): 549 s on 32 vCPUs (Intel Xeon).", "r²SCAN+rVV10 held relaxation, with the learned potential PET-MAD choosing the steps (196 atoms): 239 s on 16 vCPUs (AMD EPYC).", "rev-vdW-DF2 single point, with a search for lower electronic states, 10 runs (144 to 196 atoms): 534 to 978 s each on 16 vCPUs (AMD EPYC, Intel Xeon).", "optB88-vdW single point, with a search for lower electronic states, 10 runs (144 to 196 atoms): 575 to 1,345 s each on 16 vCPUs (AMD EPYC).", "rev-vdW-DF2 single point of a molecule in the DFT code, with a search for lower electronic states (37 atoms): 23 s on 16 vCPUs (AMD EPYC).", "optB88-vdW single point of a molecule in the DFT code, with a search for lower electronic states (37 atoms): 24 s on 16 vCPUs (AMD EPYC).", "rev-vdW-DF2 single point, with a search for lower electronic states (196 atoms): 498 s on 32 vCPUs (AMD EPYC).", "optB88-vdW single point, with a search for lower electronic states (196 atoms): 613 s on 32 vCPUs (Intel Xeon)."]}